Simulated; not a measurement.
{"property": "formation energy and charge levels of a defect in a 2D semiconductor or insulator", "host": "monolayer WS₂ (2H)", "formula": "WS2", "defect": "an adatom of Al", "symbol": "Al_ad", "series": ["Adatoms on monolayer WS₂, with what is put in changing", "Monolayers with Al as an adatom, with the host changing", "Al_ad in monolayer WS₂, with the biaxial strain changing"], "method": "Plane-wave PAW DFT in our DFT code, on a free-standing monolayer that repeats only in its plane, with no symmetry and no vibrations. r²SCAN+rVV10 made 83 rough relaxations in a cell of 48 sites at one k-point, from different sites, remade bonds, random moves and net spins, and from the lowest neutral shapes among 120 relaxations in the learned potential PET-MAD and in another. r²SCAN+rVV10 relaxed the lowest few at each charge in the main cell of 108 sites at Γ, and HSE06, which has no dispersion here, relaxed the lowest few of those, and each charge's shape at the next. r²SCAN+rVV10 also tried HSE06's lowest. rev-vdW-DF2 relaxed only r²SCAN+rVV10's lowest, or failing that HSE06's. Each of these three functionals has its own lattice, which is held. Forces were brought under 0.025 eV/Å. The charges from −2 to +2 were tried. The screened hybrid is a single point on HSE06's structure. It is r²SCAN with a share of exact exchange that follows the sheet's calculated screening, from 7% at short range to 100% at long range. Spin–orbit coupling is only in the values that name it, which are single points with any moment along the normal. Each listed charge's lowest state in the main cell was tested by our DFT code's search for lower electronic states. A charged cell is corrected to a lone defect by our own form of the dielectric-slab correction (after Komsa and others, Phys. Rev. X 4, 031044), with r²SCAN+rVV10's static polarisabilities and the far atoms' potentials.", "lab_check_and_known_error": "This kind missed its lab check for levels, sites and ionisation energies, and passed it for the type of doping. The levels were measured by tunnelling in Mo and W dichalcogenides on substrates, while these sheets are free, and are themselves uncertain by 0.1 to 0.35 eV. With spin–orbit shifts added, HSE06's one-electron levels missed 21 measured depths by 0.30 eV on average (14% of the gap, against a mark of 10%), mostly by being shallower, and ordered 87% of clearly different pairs rightly. Its charge transition levels missed 12 by 0.29 eV (15%), the screened hybrid's by 0.27 (14%), and both ordered only 55% rightly. HSE06 had the measured type of doping in 24 of 26 cases, and the site, shape or spin in 10 of 14, some of them measured on thicker crystals, and two hosts' ionisation energies missed by 3% on average. Before doubtful measurements were set aside those were 25 of 29, 10 of 15 and, for three hosts, 6%. No formation energy was checked against a measurement. In r²SCAN+rVV10, and mostly in Mo and W dichalcogenides, a cell about twice as large moved formation energies and levels by 0.02 eV on average (under 1% of the mean energy or gap), though a shallow carrier's can move by 0.2. In that functional VASP repeated 49 formation energies to 0.02 eV on average (0.7% of their mean size), and 99 levels to under 0.01 eV (0.3% of the gap). In 59 cases from across this kind, a search with three times the starts found an HSE06 state that was over 0.1 eV lower (4% of a typical gap) at 10 of 195 charges, by up to 0.85 eV, though at none in a Mo or W dichalcogenide.", "definitions": "A defect counts as named while its guests stay near their sites and no other atom leaves its own by most of a bond. Other defects of the same atoms, such as swaps, weren't searched in full. Charge transition levels are thermodynamic, between the lowest shapes and spins found at each charge, and include the weakly screened energy of charging a sheet in vacuum. Of the band gaps, only the screened hybrid's and G₀W₀'s have that energy too, so a level just beyond another method's edge (a negative depth) can be inside a free sheet's gap. The screened hybrid's depths can be a few tenths of an eV too large, as its gap is mostly wider than G₀W₀'s and lacks spin–orbit coupling. A substrate or a dielectric would narrow the gap, and make donors and acceptors shallower. A carrier spreads over the cell if its mean weight on the outer half of the atoms is over 60% of that on all. A charge that is only such a carrier isn't counted, and a method that doesn't hold a charge has no value for its levels. A defect that is positive at mid-gap acts as a donor, and one that is negative as an acceptor, while a neutral one may still be a deep trap. There two charges are given where a level lies within 0.1 eV, and a neutral defect's spread carrier counts as given up. The screening length is 2π times the in-plane polarisability. One-electron levels are Kohn–Sham eigenvalues above that method's valence band, aligned by the far atoms with no charge correction. They're among the ten bands on either side of the last filled one, less those that spread over the cell. Without spin or spin–orbit coupling each holds two electrons. HSE06's solid reservoirs have r²SCAN+rVV10's cells, which are scaled to its own minimum unless they hold layers, chains or molecules. In a limit that is rich in one of the host's elements, the monolayer sets the other's, and no further compound is considered. A method in which the monolayer is unstable against its elements has no such limits. Heights count from the bent sheet, and nearest atoms are in Å from the defect's middle, with z along the normal. Moments are Hirshfeld's. A small v is a vacancy.", "notes": ["At the charge +2, r²SCAN+rVV10 didn't hold a further hole at the defect.", "At the charge -1, HSE06 didn't hold a further electron at the defect.", "At the charge -2, r²SCAN+rVV10 didn't hold a further electron at the defect."], "host_values": {"lattice_constants_Å": {"HSE06": [3.159], "r²SCAN+rVV10": [3.17], "rev-vdW-DF2": [3.173]}, "bonds_in_HSE06_Å": {"W–S": [2.4]}, "band_gap_eV": {"HSE06": 2.36, "screened hybrid": 2.93, "r²SCAN+rVV10": 1.97, "rev-vdW-DF2": 1.86, "r²SCAN+rVV10 with spin–orbit coupling": 1.71, "G₀W₀ from r²SCAN, on HSE06's structure": 2.7}, "valence_band_from_the_vacuum_eV": {"HSE06": -6.11, "screened hybrid": -6.43, "r²SCAN+rVV10": -5.95, "rev-vdW-DF2": -5.93, "r²SCAN+rVV10 with spin–orbit coupling": -5.72}, "static_screening_length_in_r²SCAN+rVV10_Å": 37.7, "formation_energy_eV_per_formula_unit": {"HSE06": -2.74, "r²SCAN+rVV10": -2.55, "rev-vdW-DF2": -2.49}}, "formation_energy_when_neutral_eV": {"caution": "Some of these results are doubtful; see the notes after them.", "from fcc Al": {"HSE06": 2.58, "r²SCAN+rVV10": 2.56, "rev-vdW-DF2": 2.13}, "notes_on_the_results": {"caution": ["A carrier spreads over the cell, so this value depends on the cell's size. In r²SCAN+rVV10 it moves by +0.19 eV from Γ to the zone's boundary."]}}, "energy_released_as_the_free_neutral_atom_joins_the_sheet_eV": {"HSE06": 0.85, "r²SCAN+rVV10": 1.18, "rev-vdW-DF2": 1.22}, "charge_with_the_Fermi_level_at_mid_gap": {"HSE06": "+1", "screened hybrid": "+1", "r²SCAN+rVV10": "+1", "rev-vdW-DF2": "+1"}, "charges_stable_within_the_gap": {"HSE06": [1, 0], "screened hybrid": [1, 0]}, "charge_transition_levels": [{"transition": "(+1/0)", "caution": "Some of these results are doubtful; see the notes after them.", "from_the_vacuum_eV": {"HSE06": -4.27, "screened hybrid": -4.33, "r²SCAN+rVV10": -4.43, "rev-vdW-DF2": -4.55, "r²SCAN+rVV10 with spin–orbit coupling": -4.46}, "above_the_valence_band_eV": {"HSE06": 1.84, "screened hybrid": 2.1, "r²SCAN+rVV10": 1.52, "rev-vdW-DF2": 1.38, "r²SCAN+rVV10 with spin–orbit coupling": 1.26}, "below_the_conduction_band_eV": {"HSE06": 0.52, "screened hybrid": 0.83, "r²SCAN+rVV10": 0.45, "rev-vdW-DF2": 0.48, "r²SCAN+rVV10 with spin–orbit coupling": 0.45}, "notes_on_the_results": {"caution": ["A carrier spreads over the cell, so this is a shallow, band-like level whose depth is mostly set by the cell's size, above all in the screened hybrid. In r²SCAN+rVV10 it moves by +0.19 eV from Γ to the zone's boundary."]}}], "agreement_of_the_methods": "HSE06, r²SCAN+rVV10 and rev-vdW-DF2 agree on the sign of the formation energy from the elements, and span 0.45 eV, or 17% of the largest. HSE06, screened hybrid, r²SCAN+rVV10 and rev-vdW-DF2 agree on its charge at mid-gap. From the vacuum, the 4 functionals' (+1/0) levels span 0.28 eV, or 12% of HSE06's gap.", "states": [{"charge": 1, "method": "HSE06", "net_spin_μB": 0, "structure": "One Al lies 1.93 Å beyond the sheet's outer plane of atoms, in line with a site of W along the normal, with 3 S at 2.68 Å and 1 W at 3.48 Å.", "Bader_charges_e": ["Al +0.95"], "one_electron_levels_in_the_gap_eV": {"HSE06": [], "r²SCAN+rVV10 with spin–orbit coupling": []}, "charge_correction_eV": 0.9, "nearest_atoms": ["Al 0.00 0.00 3.52", "S 1.60 -0.93 1.59", "S 0.00 1.85 1.59", "S -1.61 -0.93 1.59", "W 0.00 0.00 0.04"], "next_states_found": [{"higher_by_eV": {"HSE06": 0.22}, "net_spin_μB": 0, "structure": "One Al lies 2.06 Å beyond the sheet's outer plane of atoms, in a hollow, with 3 S at 2.75 Å."}]}, {"charge": 0, "method": "HSE06", "net_spin_μB": 1, "structure": "One Al lies 1.84 Å beyond the sheet's outer plane of atoms, in line with a site of W along the normal, with 3 S at 2.62 Å and 1 W at 3.38 Å.", "largest_moments_μB": ["W 0.16", "W 0.07", "W 0.07", "W 0.07", "W 0.06", "W 0.06", "W 0.06"], "Bader_charges_e": ["Al +0.95"], "electrons_spread_over_the_cell": 1, "one_electron_levels_in_the_gap_eV": {"HSE06": [], "r²SCAN+rVV10 with spin–orbit coupling": []}, "nearest_atoms": ["Al 0.00 0.00 3.42", "S 0.00 1.86 1.58", "S 1.61 -0.93 1.58", "S -1.61 -0.93 1.58", "W 0.00 0.00 0.04"]}], "run_times": ["r²SCAN+rVV10 single point in our DFT code (48 atoms): 13 s on 4 vCPUs (AMD EPYC).", "r²SCAN+rVV10 rough relaxations of the search, up to eight in turn, in our DFT code, 15 runs (49 atoms): 59 to 4,946 s each on 4 vCPUs (AMD EPYC, Intel Xeon).", "relaxations with a learned potential, and not DFT (49 atoms): 7 s on one shared H100.", "relaxations with the learned potential PET-MAD, and not DFT (49 atoms): 65 s on 16 vCPUs (AMD EPYC).", "r²SCAN+rVV10 single point in our DFT code, 4 runs (108 to 109 atoms): 21 to 151 s each on 16 vCPUs (AMD EPYC).", "r²SCAN+rVV10 relaxation in our DFT code, 11 runs (109 atoms): 40 to 624 s each on 16 vCPUs (AMD EPYC, Intel Xeon).", "HSE06 single point in our DFT code (108 atoms): 15 s on one H200.", "HSE06 relaxation in our DFT code, 4 runs (109 atoms): 11 to 18 s each on one H200.", "HSE06 search for a lower electronic state in our DFT code, 2 runs (109 atoms): 34 to 35 s each on one H200.", "r²SCAN+rVV10 search for a lower electronic state in our DFT code, 2 runs (109 atoms): 178 to 196 s each on 16 vCPUs (AMD EPYC).", "screened hybrid single point in our DFT code (108 atoms): 20 s on one H200.", "screened hybrid single point with a search for a lower electronic state in our DFT code, 2 runs (109 atoms): 27 to 99 s each on one H200.", "rev-vdW-DF2 single point in our DFT code (108 atoms): 19 s on 16 vCPUs (AMD EPYC).", "rev-vdW-DF2 relaxation with a search for a lower electronic state in our DFT code, 2 runs (109 atoms): 34 to 191 s each on 16 vCPUs (AMD EPYC).", "r²SCAN+rVV10 spin–orbit single point in our DFT code (108 atoms): 9 s on one H200.", "r²SCAN+rVV10 spin–orbit single point with a search for a lower electronic state in our DFT code, 2 runs (109 atoms): 16 to 29 s each on one H200."]}